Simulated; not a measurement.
{"formula": "LaPdP", "space_group": "I4_1md", "property": "orbital make-up of the electronic states", "method": {"name": "r²SCAN, with Löwdin's projections of the states", "program": "our DFT code", "known_error": "In our tests on 61 crystals, our DFT code and VASP agreed within 0.05 eV on a centre and 1 point on a share nine times in ten, but another choice of orbitals often changes a share by 10 to 60% of itself, and typically moves a centre by 0.1 eV, or by 0.3 for an early metal's d and 0.7 for a metal's p."}, "notes": ["Our DFT code projects the states on free atoms' orbitals, made orthogonal by Löwdin's method, and our own script averages over energy, so counts and shares are approximate.", "A shell's centre is the mean energy of the middle 80% of its filled states, over all its element's atoms, and its marks are the means around their 10% and 90% points. Its count includes its share of the bonds, so a formally empty shell has one too.", "Energies are from the Fermi level, and states are counted down to −12 eV, or −17 for La 5d and P 3p. A shell may have gaps between its marks, so its centre is a mean and needn't be a level. Weight in a distant band can pull a mark far out, and the centre too.", "Densities of states are of both spins, and are converged to about 5%, except beside narrow peaks and in dips. Those at the Fermi level are averaged over about 0.1 eV, so beside a steep edge they take in its tail.", "The rest of the states lies in shells that aren't named, such as most elements' outer s, or in no orbital, as between the atoms. Most metals' empty p shells aren't projected on, so their neighbours' counts and shares take in part of that weight.", "The d shell of La is wide enough to take in part of the neighbours' states, so its weight in the filled states and at the Fermi level can be too high.", "The f shell of La is empty in the free atom, so its count is mixed in from other states, and its weight in the filled states and at the Fermi level depends much on the projection."], "caution": "The crystal's structure or ground state is in some doubt; see the notes after the results.", "structure": {"cell": {"a": 4.156, "c": 14.784}, "sites": [["La", "4a", 0, 0, 0], ["Pd", "4a", 0, 0, 0.4156], ["P", "4a", 0, 0, 0.5821]], "relaxed_in": "r²SCAN", "starting_structure": "a calculated one from the Alexandria database"}, "values": {"filled_shells": {"La 5d": {"electrons_per_atom": 2.0, "centre_eV": -2.91, "lower_mark_eV": null, "upper_mark_eV": -0.6}, "La 4f": {"electrons_per_atom": 0.2, "centre_eV": -2.12, "lower_mark_eV": -5.2, "upper_mark_eV": -0.4}, "Pd 4d": {"electrons_per_atom": 9.2, "centre_eV": -3.71, "lower_mark_eV": -5.2, "upper_mark_eV": -1.9}, "P 3p": {"electrons_per_atom": 3.8, "centre_eV": -3.29, "lower_mark_eV": -5.4, "upper_mark_eV": -0.9}}, "states_at_the_fermi_level_per_eV_per_atom": 0.35, "mean_states_per_eV_per_atom_in_ranges_from_the_fermi_level": {"−1.5 to 0 eV": 0.44, "−0.3 to 0 eV": 0.26, "0 to 0.3 eV": 0.43, "0 to 1.5 eV": 0.45}, "shares_at_the_fermi_level_percent": {"La 5d": 52, "P 3p": 15, "Pd 4d": 10, "La 4f": 5, "the rest": 18}, "states_at_the_fermi_level_per_eV_per_atom_of_its_element": {"La 5d": 0.54, "La 4f": 0.055, "Pd 4d": 0.11, "P 3p": 0.16}}, "ground_state": {"method": "r²SCAN", "program": "our DFT code", "energy_above_hull_meV_per_atom": 25, "magnetic_order": "none"}, "notes_on_the_results": {"notes": ["Part of La 5d lies far down, among the s bands, which pull its lower mark down to −7.9 eV, so that isn't given as a value.", "Within 1.5 eV of the Fermi level the density of states, per eV and atom and averaged over about 0.1 eV, is highest (0.73) at the lower end of that range. Within 1.5 eV of the Fermi level it is lowest (0.11) at +1.40 eV.", "The remaining notes are on the crystal's structure and ground state.", "The crystal lies 25 meV per atom above another structure of this formula, one from the Materials Project in space group P6_3/mmc."]}, "run_times": {"this_property": ["Our DFT code, r²SCAN single point with density of states (6 atoms, 9×9×9 k-mesh, 16×16×16 k-mesh for the density of states): 31 s on 16 vCPUs (Intel Xeon)."]}}